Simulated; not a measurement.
{"formula": "VRuSb", "space_group": "F-43m", "property": "point defect", "of": {"defect": "V vacancy"}, "method": {"name": "HSE06 supercell at one k-point, with the atoms held where r²SCAN left them after a search in PBEsol, and corrected for its size", "program": "VASP 6.6.1, with our DFT code for the band gap and the permittivities, and pydefect 0.10.1 for the correction"}, "notes": ["Each charge's spin was chosen at a k-point that splits degenerate levels, and in PBEsol unless another came close there, so a higher one may be the true one."], "caution": "Some of these results are doubtful; see the notes after them.", "values": {"host_band_gap_eV": 1.16}, "structure": {"cell": {"a": 6.007}, "sites": [["V", "4a", 0, 0, 0], ["Ru", "4c", 0.25, 0.25, 0.25], ["Sb", "4b", 0.5, 0.5, 0.5]], "relaxed_in": "r²SCAN", "starting_structure": "a calculated one from the Materials Project"}, "ground_state": {"method": "r²SCAN", "program": "our DFT code", "energy_above_hull_meV_per_atom": 14, "magnetic_order": "none"}, "notes_on_the_results": {"notes": ["Charges from +3 to −3 were calculated, in a supercell of 48 atoms whose images lie 10.4 Å apart. There, at one mean-value k-point, away from Γ, VASP relaxed 21 defect structures with PBEsol, and then, with r²SCAN, the best at each charge that the defect held. A relaxation stops, often at its first step in the second functional, once it is predicted to gain under 4 meV more in the first or 8 meV in the second, and that gain is counted. One that runs out of steps may have up to 50 meV left. The size correction (after Kumagai and Oba) uses a static permittivity of 49.", "VASP then ran HSE06 on six of the defect's structures and on the perfect cell, with the atoms held. Those are the states that were stable in r²SCAN or might become so, and the hybrid hasn't tested any other charge. The valence-band top is the perfect cell's highest level, moved by r²SCAN's step from its k-point to the true top, and the gap of 1.2 eV is HSE06's by our DFT code. These values leave out spin–orbit coupling, which narrows the ground state's gap by 0.03 eV.", "The study in r²SCAN has these doubts. A separate search, for the crystal's doping limits, found this defect lower, with a formation energy at the valence-band top of 4.83 eV at a charge of −4 and 5.10 eV at −5. So which charges are stable isn't settled, nor is any level or energy that this undercuts. The hybrid ran only on its structures, so a level beside a charge of +1, −3, −4 and −5 isn't settled here either.", "A carrier is widely spread in the hybrid. In so small a cell its exchange with itself and the size correction then make its level too deep, so that isn't settled.", "A charge of +2 isn't counted, since its last carriers are probably the band's own, which only so small a cell holds near the defect.", "As the Fermi level rises through the gap, the defect's charge seems to go from +2 to 0, then −1, then −2, then −3. (+2/0) isn't settled, and came out 0.25 eV above the valence-band top and 0.92 eV below the conduction-band bottom. It takes more than one electron at once (negative U), and there the charge +1 lies 0.10 eV higher. (0/−1) isn't settled, and came out 0.44 eV above the valence-band top and 0.72 eV below the conduction-band bottom. (−1/−2) isn't settled, and came out 0.44 eV above the valence-band top and 0.72 eV below the conduction-band bottom. (−2/−3) isn't settled, and came out 0.69 eV above the valence-band top and 0.48 eV below the conduction-band bottom.", "Counting from the valence-band top, the study from r²SCAN's energies, in the same gap, has (+1/−3) at 0.65 eV. Not all of that study's levels are settled.", "At a charge of 0, with one unpaired electron, its 4 nearest Ru (at first 2.60 Å away) move about 0.05 Å inwards, and its 6 nearest Sb (at first 3.00 Å away) move about 0.05 Å outwards. At a charge of +2, with one unpaired electron, its 4 nearest Ru (at first 2.60 Å away) move about 0.1 Å inwards, and its 6 nearest Sb (at first 3.00 Å away) move about 0.05 Å outwards. At a charge of −1, with two unpaired electrons, its 4 nearest Ru (at first 2.60 Å away) move about 0.05 Å outwards, and its 6 nearest Sb (at first 3.00 Å away) move by under 0.05 Å on average. At a charge of −2, with three unpaired electrons, its 4 nearest Ru (at first 2.60 Å away) move about 0.1 Å outwards, and its 6 nearest Sb (at first 3.00 Å away) move about 0.05 Å inwards. At a charge of −3, with two unpaired electrons, its 4 nearest Ru (at first 2.60 Å away) move about 0.2 Å outwards, and its 6 nearest Sb (at first 3.00 Å away) move about 0.05 Å inwards.", "At a charge of +2 a carrier has a wide orbital, which in so small a cell gains up to 0.15 eV too much by exchange with itself, so it may be bound that much less.", "At a charge of +2, 0, −1, −2 and −3 the host's own atoms have taken moments in the hybrid, which the runs without spin lack. That can make it far too stable, so these levels and energies can't be trusted. This method has missed carriers that trap themselves on low-spin Co in its oxides, so it may miss one on Ru here, and a level near a band edge may in truth be deeper. That near the valence-band top, and at so high a charge, (+2/0) may not lie in the gap at all, given the error of the correction for the cell's size.", "In r²SCAN another spin lay about as low at a charge of −3. The hybrid wasn't run with that spin, so such a charge may be more stable than it seems here.", "The remaining notes are on the crystal's structure and ground state.", "In r²SCAN, a gap as narrow as this crystal's is often half the real one, or less."], "on_the_method": {"known_error": "This sort of defect wasn't checked systematically, but donors' levels deeper than 0.1 eV were 0.3 eV from measured ones on average, and anion vacancies' 0.5 eV."}}, "run_times": {"this_property": ["Our DFT code, r²SCAN single point (3 atoms, 6×6×6 k-mesh): 3 s on 4 vCPUs (AMD EPYC).", "Our DFT code, HSE06 single point with band energies (3 atoms, 7×7×7 k-mesh, bands at 7 k-points): 32 s on 16 vCPUs (AMD EPYC).", "Our DFT code, r²SCAN single point with band energies (3 atoms, 7×7×7 k-mesh, bands at 4 k-points): 3 s on 4 vCPUs (AMD EPYC).", "Our DFT code, r²SCAN DFPT Γ-point phonons, permittivity and Born charges with their ground state (3 atoms, 432 k-points, further k-points of its own for the field's response): 19 s on 4 vCPUs (AMD EPYC).", "pydefect, finite-size charge corrections, 32 runs: 2 to 3 s each on 4 vCPUs, summing to 72 s.", "Its runs, timed or not, include those on the perfect crystal, and the semilocal search for the defect's structures."]}}